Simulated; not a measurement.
{"material": "amorphous HfSiO₄", "defect": "Lu in place of Hf", "method": "These results are calculated by density functional theory, in the hybrid HSE06 unless a key names another functional. The film is modelled by 6 periodic cells, with no surface, which were chosen from 8 for a low energy, a wide gap and few dangling bonds. First the learned potential PET-MAD-S 1.6 quenched them from the melt at about 70 K/ps, with springs to keep hot anions from pairing. r²SCAN then aged each by keeping whichever of over 100 local disturbances lowered it, and r²SCAN+rVV10 relaxed it to zero stress. Plain r²SCAN then relaxed its atoms once more. Each site is a random Hf atom of a cell. The film only relaxes about the defect, and isn't melted or annealed with it, so an impurity that was there during growth may be bonded otherwise. Our plane-wave PAW DFT code relaxed each charge at fixed volume and spin, first in r²SCAN (500 eV) from distorted starts and from the neighbouring charges' structures, and then in HSE06 (450 eV) from the best of those, at Γ. Spin–orbit coupling and zero-point motion are left out. Charged cells have Kumagai and Oba's correction, and vertical levels that of Gake et al., both in our own code, with the film's dielectric constants from perturbation theory in r²SCAN, at Γ in one to three of its cells.", "known_error": "In our tests, mostly on vacancies, H and main-group guests in oxides and nitrides, a site's thermodynamic level in HSE06 moved by 0.05 eV in VASP at the same structures (root mean square), by 0.2 in a cell four times as large, and by 0.2 with 60% more starts, which moved a mean of six sites by 0.1. Most hardly moved, and a few by 1 eV or more. Those starts moved HSE06's vertical levels by 0.4 eV, and formation energies in both HSE06 and r²SCAN by 0.2, apart from two sites in Si₃N₄. Where we compared them, HSE06's gaps of such cells lay from about 1.5 eV under measured ones (SiO₂ and AlN) to about 1 over (Nb₂O₅), so whether a level near an edge is in a real film's gap isn't settled.", "check_against_measurements": "In HSE06, eleven vertical levels in amorphous oxides were 0.9 eV from measured absorption, photoemission and detrapping energies (root mean square), which misses our bar of 0.6, though an absorption also has the attraction that these leave out. The error in a change was 1.2 eV, against 2.1 for predicting none. HSE06's thermodynamic levels in two silicate glasses failed against redox potentials in melts: under 80% of pairs were in order, and changes were worse than predicting none. A melt compensates each charge and these cells don't, and the errors follow the defect's charge, by about 1 eV for each unit.", "definitions": "A level is the Fermi level at which two relaxed charges are equal in energy, whatever barrier lies between them. A vertical level keeps the atoms of its first charge, and has no attraction between electron and hole. Each method's edges are its own highest filled and lowest empty levels of the same cell with nothing added. They can be tail states, and they and the film's own traps can lie on the miscoordinated atoms that a fast quench leaves. U is the level at which a charge gains an electron less that at which it loses one. It is given only at sites where every carrier is on or beside the defect, and the spin on the Lu changes in both steps with no bond between anions made or broken, so its mean needn't be the difference of the mean levels. A carrier counts as spread if under about half of it lies in a sphere of 15 atoms' volume. So small a cell can't hold a shallow, hydrogen-like state. A state with no unpaired electron is spin-restricted. Each method has its own state of each charge, which is the lowest that it found, except that one with a spread carrier has to be 0.7 eV lower to count, and one with a carrier trapped elsewhere 0.5 eV. Charges that weren't tried can be lower, as the film itself can trap further carriers. A bond is any contact within 0.45 Å of the covalent radii's sum that no third atom bridges at over 80°. Formation energies have the Fermi level at the method's own valence edge, and exchange atoms with hcp Lu and hcp Hf. They leave out what the glass itself gained, where undoing the defect shows a gain. If the Lu held all the change, its formal valence would be the charge plus 4. An atom's spin or share is that in its Voronoi cell.", "charges_tried": ["0", "−1"], "site": "4 of 6", "place_angstrom": [3.83, 8.27, 1.97], "bonds_of_the_Hf_that_was_there_in_r2scan": "O at 1.96, O at 1.97, O at 1.98, O at 2.09, O at 2.18 Å", "the_host_cells_atoms_by_number_of_bonds_in_r2scan": {"Hf": {"5": 4, "6": 9, "7": 5}, "O": {"2": 37, "3": 33, "4": 2}, "Si": {"4": 18}}, "structure_before_relaxing_made_from_the_r2scan_host": {"lattice_angstrom": [[11.671, 0.136, -0.065], [0.136, 11.793, 0.113], [-0.066, 0.114, 11.023]], "positions_angstrom": {"Hf1": [11.41, 11.2, 8.56], "Hf2": [4.65, 9.94, 5.41], "Hf3": [6.62, 8.73, 2.95], "Hf4": [5.67, 0.86, 3.98], "Hf5": [9.27, 8.8, 1.05], "Hf6": [10.23, 3.2, 1.16], "Hf7": [5.29, 6.45, 5.55], "Hf8": [5.61, 5.52, 9.22], "Hf9": [6.31, 8.98, 8.08], "Hf10": [10.28, 2.3, 8.36], "Hf11": [6.39, 11.01, 0.47], "Hf12": [8.24, 10.66, 5.15], "Hf13": [5.71, 2.35, 0.66], "Hf14": [7.97, 11.83, 8.65], "Hf15": [9.15, 7.39, 5.7], "Hf16": [7.79, 4.68, 6.71], "Hf17": [9.25, 2.15, 4.93], "O18": [7.54, 10.64, 6.95], "O19": [0.67, 1.09, 8.43], "O20": [11.48, 3.58, 7.49], "O21": [1.17, 6.86, 9.68], "O22": [1.81, 2.32, 6.34], "O23": [0.93, 4.69, 5.54], "O24": [10.71, 7.82, 8.32], "O25": [3.38, 10.98, 4.02], "O26": [9.76, 3.53, 10.1], "O27": [8.96, 8.13, 10.3], "O28": [9.8, 1.26, 1.34], "O29": [9.29, 5.88, 3.7], "O30": [0.27, 10.84, 6.74], "O31": [4.72, 10.29, 7.57], "O32": [9.98, 5.2, 1.3], "O33": [6.14, 0.87, 2.03], "O34": [3.28, 0.73, 7.89], "O35": [2.2, 9.01, 2.75], "O36": [5.1, 0.8, 10.74], "O37": [0.75, 9.47, 9.25], "O38": [7.55, 3.04, 0.27], "O39": [1.28, 7.79, 7.23], "O40": [2.63, 3.85, 2.88], "O41": [7.49, 4.55, 8.91], "O42": [5.82, 8.44, 6.19], "O43": [0.48, 3.04, 1.47], "O44": [7.77, 3.82, 4.8], "O45": [8.24, 8.19, 7.69], "O46": [6.71, 10.28, 9.63], "O47": [8.19, 11.91, 10.83], "O48": [2.85, 3.02, 0.34], "O49": [10.01, 11.86, 4.85], "O50": [3.21, 7.4, 0.32], "O51": [4.95, 3.49, 9.88], "O52": [6.02, 0.78, 8.04], "O53": [11.15, 2.63, 5.03], "O54": [9.58, 10.19, 8.83], "O55": [1.72, 5.28, 0.78], "O56": [2.62, 9.2, 5.48], "O57": [9.0, 2.96, 6.75], "O58": [11.02, 7.04, 5.2], "O59": [4.76, 8.36, 3.94], "O60": [8.16, 2.05, 8.95], "O61": [5.77, 5.23, 7.15], "O62": [3.35, 5.34, 9.81], "O63": [4.64, 2.51, 4.15], "O64": [10.49, 0.72, 9.95], "O65": [5.55, 7.44, 8.97], "O66": [5.17, 9.63, 1.46], "O67": [9.67, 0.57, 7.51], "O68": [6.45, 5.68, 0.0], "O69": [5.45, 6.95, 2.13], "O70": [7.2, 4.95, 2.42], "O71": [1.85, 6.92, 4.72], "O72": [10.32, 10.45, 0.78], "O73": [4.59, 5.15, 4.21], "O74": [0.56, 10.4, 4.23], "O75": [7.75, 9.99, 1.79], "O76": [9.26, 3.27, 3.03], "O77": [0.17, 5.55, 3.18], "O78": [9.28, 5.81, 6.89], "O79": [6.27, 10.54, 4.17], "O80": [7.31, 6.32, 5.37], "O81": [7.77, 7.42, 1.72], "O82": [2.49, 3.04, 8.75], "O83": [10.49, 7.73, 2.14], "O84": [10.0, 9.55, 5.61], "O85": [8.04, 8.71, 4.37], "O86": [7.51, 0.94, 4.7], "O87": [4.97, 3.69, 1.9], "O88": [4.8, 0.22, 5.76], "O89": [3.67, 6.99, 6.59], "Si90": [9.37, 8.56, 8.81], "Si91": [6.72, 6.18, 1.47], "Si92": [3.33, 3.66, 9.94], "Si93": [0.61, 7.98, 8.66], "Si94": [10.43, 6.18, 2.49], "Si95": [9.82, 11.92, 0.34], "Si96": [11.12, 10.73, 5.34], "Si97": [4.7, 0.16, 7.4], "Si98": [4.22, 3.85, 3.33], "Si99": [2.11, 9.98, 4.02], "Si100": [0.49, 3.26, 6.1], "Si101": [2.05, 1.76, 7.84], "Si102": [0.53, 5.99, 4.7], "Si103": [2.3, 6.34, 10.68], "Si104": [8.12, 3.38, 9.85], "Si105": [1.89, 3.8, 1.45], "Si106": [8.33, 4.56, 3.47], "Si107": [2.34, 7.66, 6.06], "Lu108": [3.83, 8.27, 1.97]}}, "gap_in_hse06_ev": 5.93, "gap_in_r2scan_ev": 4.77, "levels": [{"charges": "0/−1", "above_valence_edge_in_hse06_ev": 1.27, "below_conduction_edge_in_hse06_ev": 4.66, "above_valence_edge_in_r2scan_ev": 0.55, "notes_on_hse06": ["Here a carrier lies mainly on the film's atoms beyond the defect's first neighbours at charge 0, in a trap that the film has anyway or that the defect made."]}], "states_in_hse06": [{"charge": "0", "unpaired_electrons": 1, "carriers": "some trapped elsewhere in the film", "lowest_of_the_charges_tried_at_fermi_levels": "below 1.27 eV", "formation_energy_in_r2scan_ev": 2.16, "bonds_of_the_added_Lu": "O at 2.06, O at 2.06, O at 2.16, O at 2.25, O at 2.37 Å", "atoms_with_most_spin": [{"atom": "O36", "spin": 0.78, "from_the_added_atom_angstrom": 4.9, "bonds": "Hf at 2.11, Hf at 2.11 Å"}, {"atom": "O33", "spin": 0.19, "from_the_added_atom_angstrom": 4.9, "bonds": "Hf at 2.10, Hf at 2.12, Hf at 2.26 Å"}], "other_minima": [{"uncorrected_energy_over_this_in_hse06_ev": 0.36, "unpaired_electrons": 1}], "unpaired_electrons_tried_in_either_method": [1], "starts": {"HSE06": 3, "r²SCAN": 9}, "largest_force_ev_per_angstrom": 0.024, "relaxed_positions_of_atoms_that_moved_over_0.15_angstrom": {"Hf2": [4.67, 9.81, 5.49], "Hf4": [5.42, 0.71, 3.95], "Hf11": [6.47, 10.9, 0.56], "Hf13": [5.55, 2.47, 0.65], "O25": [3.54, 11.14, 4.03], "O32": [10.13, 5.18, 1.3], "O33": [5.83, 0.79, 1.87], "O35": [2.14, 9.31, 2.72], "O36": [4.96, 0.74, 10.79], "O38": [7.39, 2.99, 0.23], "O42": [6.03, 8.5, 6.22], "O43": [0.59, 2.97, 1.38], "O48": [3.04, 3.02, 0.34], "O50": [3.21, 7.37, 0.15], "O52": [5.9, 0.7, 8.27], "O56": [2.57, 9.38, 5.42], "O59": [4.8, 8.27, 4.07], "O63": [4.5, 2.42, 4.17], "O70": [7.33, 4.95, 2.3], "O73": [4.54, 5.09, 4.34], "O74": [0.63, 10.75, 4.28], "O86": [7.38, 0.9, 4.52], "O87": [5.06, 3.7, 2.05], "O89": [3.78, 7.39, 6.51], "Si99": [2.16, 10.25, 3.98], "Si107": [2.35, 7.84, 6.01], "Lu108": [3.7, 8.2, 1.97]}}, {"charge": "−1", "unpaired_electrons": 0, "lowest_of_the_charges_tried_at_fermi_levels": "above 1.27 eV", "formation_energy_in_r2scan_ev": 2.71, "correction_included_in_hse06_ev": 0.19, "bonds_of_the_added_Lu": "O at 2.06, O at 2.06, O at 2.15, O at 2.21, O at 2.41 Å", "unpaired_electrons_tried_in_either_method": [0], "starts": {"HSE06": 1, "r²SCAN": 7}, "largest_force_ev_per_angstrom": 0.02, "relaxed_positions_of_atoms_that_moved_over_0.15_angstrom": {"O35": [2.05, 9.07, 2.78], "O50": [3.2, 7.45, 0.09], "O59": [4.83, 8.28, 4.05], "O74": [0.59, 10.55, 4.3]}}]}